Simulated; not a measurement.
{"formula": "Fe2Zn", "space_group": "I4_1/amd", "property": "optical response and colour of a metal", "method": {"name": "r²SCAN", "program": "dft", "known_error": "In our tests on 21 metals, its reflectance near 633 nm missed the measured one by 4 percentage points in the median, but by 19 to 28 in copper, TiN and AuAl₂, and in an earlier test by 38 in VN."}, "notes": ["The spectrum is that of independent particles, without local fields or spin–orbit coupling. The free electrons' damping isn't calculated, but taken as 0.1 eV. The transitions between bands are smeared by 0.1 eV, and their lifetimes, which would smooth peaks and dips, are left out.", "A reflectance is a flat surface's at normal incidence, and the colour is that of its mirror reflection in daylight. They and ε are means over polarisations. The film is free-standing and has that mean ε, and the sunlight is AM1.5G. The sphere is far smaller than the wavelength, and a value for a range is a mean over photon energy.", "These are the figures of the magnetic order that is given, and can change much with that order. The plasma energy and colour can be far off if the moments are false.", "The lowest plasmon is taken as the first energy at which ε₁ rises through zero with an ε₂ under 2, or under 5 if that zero is sharp. The strongest peak of energy loss can lie far higher. Over 8 eV ε₁ often grazes zero, so the plasmon can be many eV wide, and another zero could have counted. Its energy hasn't been tested against measurement.", "The remaining notes are on the crystal's structure and ground state.", "r²SCAN puts the magnetic metals Cr, Fe and Co too low in energy beside many of their compounds, so one that has been made can seem unstable, most of all where that element is among its competing phases.", "r²SCAN can give a metal moments that are too large, or that the real one lacks, and can choose the wrong order."], "structure": {"origin_choice": 2, "cell": {"a": 3.636, "c": 22.26}, "sites": [["Fe", "8e", 0, 0.25, 0.1236], ["Fe", "8e", 0, 0.25, 0.793], ["Zn", "8e", 0, 0.25, 0.292]], "relaxed_in": "r²SCAN", "starting_structure": "a calculated one from the Alexandria database"}, "values": {"unscreened_plasma_energy_of_free_electrons_eV": 4.86, "least_unscreened_plasma_energy_over_polarisations_eV": 4.29, "polarisation_of_plasmon_and_onset": "across c", "lowest_plasmon_eV": 15.87, "interband_onset_eV": null, "reflectance_percent": {"450 nm": 54, "550 nm": 62, "633 nm": 63, "650 nm": 63}, "permittivity_at_633_nm": {"ε1": -8.5, "ε2": 21}, "interband_ε2": {"0.5 eV": 78, "0.75 eV": 53, "1 eV": 47, "1.25 eV": 30, "1.5 eV": 24, "2 eV": 20, "3 eV": 11, "5 eV": 6.3}, "plasmonic_quality_−ε1/ε2_at_633_nm": 0.41, "colour_CIELAB": {"L*": 83, "a*": 0, "b*": 6, "C*": 6}, "sunlight_absorbed_by_an_opaque_piece_percent": 34, "daylight_through_a_10_nm_film_percent": 25, "width_of_hyperbolic_range_eV": 0.0, "absorption_of_a_small_sphere_in_water_um2_per_um3": {"400 to 700 nm": 18, "700 to 1350 nm": 4.5}, "mean_interband_ε2_from_800_to_2500_nm": 44}, "ground_state": {"method": "r²SCAN", "program": "dft", "energy_above_hull_meV_per_atom": 22, "magnetic_order": "ferromagnetic"}, "notes_on_the_results": {"notes": ["The free electrons' plasma energy is 4.86 eV (5.1 across c and 4.3 along c). The plasmon is given for light polarised across c, where the crystal conducts best. With the transitions between bands, the lowest plasmon lies at 15.87 eV, where that polarisation's ε₁ rises through zero and ε₂, with the free electrons' part, is 1.2.", "For light polarised across c, the ε₂ of the transitions between bands is already over 1 at 0.3 eV, the lowest energy that is looked at, so no onset is given. A clear window, in which it stays under 1 just above the plasmon, is looked for only where the plasmon lies under 5 eV.", "At 633 nm, depending on the polarisation, it reflects 63% across c and 65% along c, a contrast of 2 points.", "The absorption of a small sphere of it in water has no strong, clear peak between 0.5 and 5 eV, but rises to 72 μm² per μm³ by 5 eV. The sphere's plasmon needs ε₁ near −3.5 and a small ε₂.", "From 7.10 eV to 7.29 eV, ε₁ is negative for one polarisation and positive for another. But to count as hyperbolic it has to be larger in size than ε₂ in both, and no such range is 0.05 eV wide. Within that stretch it comes nearest at 7.16 eV, where ε is −0.27 + 5.2i across c and 0.31 + 4.7i along c."]}, "run_times": {"this_property": ["r²SCAN single point with independent-particle optics (12 atoms, 675 k-points, 190 bands, k·p interpolation between the k-points, spin-polarised): 3.3 min on 16 vCPUs (Intel Xeon)."]}}